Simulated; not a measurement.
{"formula": "BiCu7O12", "space_group": "Im-3", "property": "refractive index and optical absorption", "method": {"name": "r²SCAN by independent particles, moved to HSE06's gap, without excitons, local fields, phonons or spin–orbit coupling", "program": "dft", "known_error": "We have no test on magnets, and in our tests on 54 other crystals with direct gaps over 1.2 eV, it missed the refractive index measured below the gap by 3% on average."}, "notes": ["HSE06 can hold up moments and open a false gap in a compound of more than divalent copper that is really a metal.", "The onsets share the error of HSE06's gap. In our tests on nine magnetic oxides of copper, HSE06's gap was always wider than the measured one, by 1.4 eV on average.", "The remaining notes are on the crystal's structure and ground state.", "r²SCAN binds monovalent Cu in oxides too weakly against divalent Cu and the metal, by about 0.1 eV for each Cu atom in our test against measurement. So it makes Cu₂O unstable against CuO and Cu, though the real one is stable.", "r²SCAN can choose the wrong magnetic order, or give one to a crystal that really has none."], "caution": "Some of these results are doubtful; see the notes after them.", "structure": {"cell": {"a": 7.272}, "sites": [["Bi", "2a", 0, 0, 0], ["Cu", "6b", 0, 0.5, 0.5], ["Cu", "8c", 0.25, 0.25, 0.25], ["O", "24g", 0, 0.1716, 0.3122]], "relaxed_in": "r²SCAN", "starting_structure": "a calculated one from the Alexandria database"}, "values": {"refractive_index_at_long_wavelengths": 3.79, "electronic_permittivity": 14.3, "refractive_index_at_589_nm": 7.0, "abbe_number": null, "onset_of_direct_absorption_at_1_per_μm_eV": 1.97, "onset_above_band_gap_eV": 0.17, "onset_of_direct_absorption_at_10_per_μm_eV": 2.01, "direct_absorption_at_589_nm_per_μm": 49, "efficiency_of_an_ideal_solar_cell_0.5_μm_thick_by_direct_absorption_percent": 21.4}, "ground_state": {"method": "r²SCAN", "program": "dft", "energy_above_hull_meV_per_atom": 29, "magnetic_order": "antiferromagnetic"}, "notes_on_the_results": {"notes": ["Every transition is moved up by 1.31 eV, which makes the least direct gap 1.91 eV, as in HSE06. The band gap in HSE06 is 1.80 eV, and without phonons nothing is absorbed between the two.", "The transition across r²SCAN's least direct gap is forbidden or nearly so: its Kane energy 2|p|²/m is under 0.01 eV. The first transition at that point whose mean Kane energy is 1 eV or more lies 2.02 eV higher. But absorption is strong just above that gap, so the transition across the least direct gap doesn't describe the edge.", "Up to 9 eV, the mean ε₂, smoothed, has peaks of 34 at 2.2 eV and 8.7 at 7.4 eV.", "Light of 589 nm lies above the direct gap, so the index there is the real part of a complex one, which we haven't tested and which can change fast with the wavelength. The index doesn't rise from 656 nm to 486, where it is 5.55 and 4.45, so it has no Abbe number.", "Sunlight (AM1.5G) offers 19.7 mA/cm² above the band gap of 1.80 eV, of which a film 500 nm thick on a mirror, with no reflection at its front, absorbs 15.5 by direct transitions. With only the radiative loss of a perfect absorber with that gap, a film's efficiency would be 21.4%. That is as uncertain as the absorption near the edge.", "The shift exceeds the gap that it corrects, so the strength of the absorption near the edge is uncertain. Where that absorption is strong, the index is uncertain too, even at long wavelengths. In a magnet one shift for all transitions is crude, and those within an ion's own shell, which colour many such crystals, are missing. If p, d or f levels of Bi form a band edge, spin–orbit coupling mixes them, which can brighten a weak or forbidden transition, though not one that parity forbids.", "The remaining notes are on the crystal's structure and ground state.", "The ground state's band edges weren't searched for again with spin–orbit coupling, so its gap with that may be too wide.", "Without a U, the gap in r²SCAN of a compound with moments on an open d shell can be several times too narrow."]}, "run_times": {"this_property": ["HSE06 single point with band energies (40 atoms, 3×3×3 k-mesh, bands at 5 k-points, spin-polarised): 80 s on 32 vCPUs (AMD EPYC).", "r²SCAN single point with independent-particle optics, 2 runs (40 atoms, 5×5×5 k-mesh, spin-polarised): 28 s (1 k-point for the optics, 48 empty bands) and 13 min (95 empty bands) on 16 vCPUs (AMD EPYC).", "Together these used 4.2 vCPU-hours."]}}